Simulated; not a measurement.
{"step": "Mo(Cp)* → Mo(cyclo[CCHCHCHCH])* + H*", "abbreviations": {"Cp": "cyclopentadienyl, C5H5"}, "face": "Mo(111)", "about": "Part of a network of reactions for the thermal atomic layer deposition of Mo on itself. The slab was cut from the crystal at rev-vdW-DF2's lattice (a = 3.149 Å), and is 9.7 Å thick, with its lowest 50% of atoms held. In rev-vdW-DF2 its surface energy is 8% above that of the lowest face that was tried, (110). In rev-vdW-DF2's tests of this slab with Cl, CO and an adatom, a finer k-mesh than the energies' moved an energy of adsorption by up to 0.03 eV (1.5%), a wider cell (where the site was the same) by 0.010 eV (0.6%), and more held layers by 0.06 eV (3.7%), where the percentages are of those energies' mean size.", "method": "Plane-wave PAW DFT in our DFT code. rev-vdW-DF2 made the structures and vibrations, from starts that learned potentials proposed, and r²SCAN+rVV10, optB88-vdW and RPBE are single points on those structures. optB88-vdW is close kin to rev-vdW-DF2, so their agreement shows little, and RPBE has no dispersion, so it binds large fragments too weakly. A star marks what is adsorbed. Each fragment is alone in its cell on a clean face, where a film that grows is crowded and rough. Energies are electronic, with no zero-point energy unless they say so. The slab is Mo84, with its lowest 42 atoms held, in a cell of 1.20 nm² by 27.5 Å, with a dipole correction. Its k-mesh is 2×2 shifted for structures and 3×3 shifted for energies, which are extrapolated from a Gaussian smearing of 0.2 eV. Each energy had a search for lower electronic states. rev-vdW-DF2's also tested for a magnet, and the other methods have spin only where it found one. Wavenumbers are with the slab held still, so by the reduced mass the stretch of a bond to one of its atoms is too low, by up to about half where that atom is much the lighter. Reactants and products are each at their lowest found, and apart, from runs that aren't among those timed here. Atoms count as bonded within 1.22 times the sum of their covalent radii plus 0.1 Å, and hollows of different stacking aren't told apart.", "search": "The learned potential PET-MAD began 18 scans and 40 guesses with the bonds half made, and refined the lowest, which it also tried at 24 other places. Another learned potential climbed from 32 copies of the lowest tops. DFT tried 4 of the lowest paths, and a lower one may exist. Moves between sites and conformers are taken to be faster than the step. One calculator jumped between all these structures, which is the likely cause of any warning on its trajectory's energy.", "known_errors": ["Against 15 barriers of small molecules on Ru, Rh, Ir and NiAl, derived from measurements (three are those of functionals that match molecular beams, one of them RPBE), the mean absolute error was 0.41 eV (46% of the mean size) in rev-vdW-DF2, 0.50 (55%) in r²SCAN+rVV10, 0.35 (39%) in optB88-vdW and 0.16 (18%) in RPBE. On average rev-vdW-DF2 put the 7 from the gas 0.56 eV (77%) too low, the 5 splittings on the surface 0.29 eV (31%) too low and the 3 recombinations 0.28 eV (22%) too high. In rev-vdW-DF2, 29 differences between them of over 0.2 eV (0.87 on average) were 58% off, and 86% had the right sign. So rev-vdW-DF2 missed our pass mark (0.2 eV and 25%, with differences under 50% off and 85% right in sign). RPBE met it. Trends between faces are barely tested. No measured case had a halogen, a precursor or a large ligand, or was on Mo or a silicide.", "In all 26 whole reactions that were checked against tabulated enthalpies (of metal halides, carbonyls and RuO₄), all four methods put the way from the gaseous precursor to the film too far uphill, by a mean 1.6 to 1.9 eV a molecule (47% to 57% of the mean size). Their spread doesn't show this error, and how it's shared among the steps is unknown.", "A random 162 steps were searched again on PET-MAD alone, about three times as hard and from another seed. In rev-vdW-DF2 its top was over 0.1 eV lower (about 14% of a typical barrier) in 24, and that much higher in 11. Only 10 of the lower ones were converged saddles that lead to the products, and those were at most 0.5 eV lower.", "As a test of the program alone, VASP made r²SCAN+rVV10 single points on the same structures for 1099 steps of smaller fragments without spin. Its barriers differed from our DFT code's by a mean 0.004 eV (0.6% of their mean size), and by at most 0.03."], "outcome": "The top is a saddle that was converged on DFT's forces, with a negative curvature along its mode. DFT relaxations from its two sides gave the structures before and after it. Those could stop at 0.05 eV/Å, so either may be a shelf and no true minimum.", "top_above_the_reactants_eV": {"rev-vdW-DF2": 1.21, "r²SCAN+rVV10": 1.29, "optB88-vdW": 1.26, "RPBE": 1.32, "range": "0.11 eV, 9% of their mean size (0.08 eV without RPBE)"}, "reaction_energy_eV": {"rev-vdW-DF2": 0.25, "r²SCAN+rVV10": 0.19, "optB88-vdW": 0.32, "RPBE": 0.67, "range": "0.48 eV, 134% of their mean size (0.13 eV without RPBE)", "signs": "agree"}, "rates": {"about": "By transition-state theory, at kT/h over the highest in free energy of the top and the two sides, with no tunnelling, diffusion or count of equivalent paths. Where two fragments meet, a constant is per site, and is to be multiplied by both coverages. The adsorbate's atoms vibrate harmonically on a rigid slab, with imaginary modes and those under 50 cm⁻¹ raised to that, which understates the entropy of what is loosely bound.", "°C": [200, 300, 400], "forward": {"rev-vdW-DF2_zero_point_change_to_the_top_eV": -0.18, "rev-vdW-DF2_prefactor_over_the_top_at_300_°C_per_s": "2.3e+12", "log10_rate_constant_per_s": {"rev-vdW-DF2": [1.3, 3.3, 4.7], "r²SCAN+rVV10": [0.4, 2.6, 4.1], "optB88-vdW": [0.8, 2.8, 4.3], "RPBE": [0.1, 2.3, 3.9], "range": [1.2, 1.0, 0.8], "range_without_RPBE": [0.9, 0.7, 0.6]}}, "backward": {"rev-vdW-DF2_zero_point_change_to_the_top_eV": 0.04, "rev-vdW-DF2_prefactor_over_the_top_at_300_°C_per_s": "1.2e+13", "log10_rate_constant_per_s": {"rev-vdW-DF2": [2.4, 4.3, 5.6], "r²SCAN+rVV10": [0.9, 3.0, 4.5], "optB88-vdW": [2.5, 4.4, 5.7], "RPBE": [5.7, 7.0, 7.9], "range": [4.8, 4.0, 3.4], "range_without_RPBE": [1.6, 1.4, 1.2]}}}, "in_rev-vdW-DF2": {"apart": {"Mo(Cp)*": "Mo to 7 Mo", "Mo(cyclo[CCHCHCHCH])*": "Mo to 7 Mo; C to 2 Mo (×2); C to 1 Mo (×2)", "H*": "H to 2 Mo"}, "along_the_path": {"before": {"eV_against_the_top_on_the_structures_mesh": -1.19, "parting_C2–H3_Å": 1.09, "bonded": "Mo to 7 Mo"}, "top": {"eV_against_the_top_on_the_structures_mesh": 0.0, "parting_C2–H3_Å": 1.67, "bonded": "Mo to 7 Mo; C to 1 Mo; H to 1 Mo"}, "after": {"eV_against_the_top_on_the_structures_mesh": -0.93, "parting_C2–H3_Å": 2.85, "bonded": "Mo to 7 Mo; C to 1 Mo; H to 2 Mo"}}, "at_the_top": {"bonds_to_the_slab_Å": {"Mo1–Mo(s)": [2.61, 2.71, 2.72, 2.74, 3.07, 3.07, 3.1], "C2–Mo(s)": [2.19], "H3–Mo(s)": [1.85]}, "own_bonds_Å": {"Mo1–C2": 2.22, "Mo1–C4": 2.34, "C2–C4": 1.45, "Mo1–C6": 2.41, "C4–C6": 1.42, "Mo1–C8": 2.41, "C6–C8": 1.43, "Mo1–C10": 2.33, "C2–C10": 1.45, "C8–C10": 1.42}, "bader_charge_e": -0.43, "bader_charges_e": {"Mo1": 0.41, "C2": -0.37, "C4": -0.13, "C6": -0.13, "C8": -0.13, "C10": -0.13}, "work_function_eV": {"clean": 4.27, "with_it": 4.11}, "d_band_centre_of_the_bonded_atoms_when_clean_eV": -0.17, "largest_move_of_a_slab_atom_Å": 0.16, "wavenumbers_cm-1": "1120i 61 94 100 144 156 210 297 325 414 534 568 634 766 767 798 816 816 848 982 1011 1039 1086 1163 1265 1314 1369 1376 1501 3118 3122 3133 3143", "structure_Å": "Mo1 0.00 0.00 1.01; C2 -0.62 1.77 2.19; H3 -1.16 3.28 1.71; C4 -1.47 0.71 2.68; H5 -2.55 0.65 2.54; C6 -0.66 -0.28 3.31; H7 -1.01 -1.21 3.76; C8 0.69 0.20 3.31; H9 1.54 -0.31 3.76; C10 0.71 1.47 2.67; H11 1.58 2.10 2.53; Mo(s) 0.00 -0.01 -1.60; Mo(s) -2.52 0.46 -0.70; Mo(s) 0.85 -2.47 -0.67; Mo(s) 1.68 1.92 -0.70; Mo(s) -0.84 2.42 0.10; Mo(s) 2.50 -0.53 0.07; Mo(s) -1.66 -1.97 0.07"}}, "run_times": ["a search for a fragment's poses with the learned potential PET-MAD (95 atoms): 433 s on 16 vCPUs (Intel Xeon).", "a search for a step's saddles with the learned potential PET-MAD (95 atoms): 1,661 s on 16 vCPUs (Intel Xeon).", "rev-vdW-DF2 search for a saddle and its ends in our DFT code, with the learned potential PET-MAD choosing the steps, 2 runs (95 atoms): 788 to 2,796 s each on 16 vCPUs (AMD EPYC).", "rev-vdW-DF2 relaxation of a slab in our DFT code (84 atoms): 71 s on 16 vCPUs (Intel Xeon).", "rev-vdW-DF2 single point on a slab in our DFT code, with a search for lower electronic states, 3 runs (84 to 95 atoms): 73 to 595 s each on 16 vCPUs (AMD EPYC, Intel Xeon).", "r²SCAN+rVV10 single point on a slab in our DFT code, with a search for lower electronic states, 2 runs (84 to 95 atoms): 220 to 233 s each on 16 vCPUs (AMD EPYC).", "optB88-vdW single point on a slab in our DFT code, with a search for lower electronic states, 2 runs (84 to 95 atoms): 70 to 131 s each on 16 vCPUs (AMD EPYC, Intel Xeon).", "RPBE single point on a slab in our DFT code, with a search for lower electronic states, 2 runs (84 to 95 atoms): 80 to 234 s each on 16 vCPUs (AMD EPYC, Intel Xeon).", "searches for saddles and their ends with a learned potential, and not DFT (95 atoms): 22 s on one shared H100.", "rev-vdW-DF2 force constants of an adsorbate by finite differences in our DFT code, 2 runs (95 atoms): 1,336 to 2,772 s each on 16 vCPUs (AMD EPYC, Intel Xeon)."]}